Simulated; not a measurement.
{"formula": "BaU2S5", "space_group": "P2_1/c", "property": "magnetic ground state among collinear orders", "method": {"name": "r²SCAN", "program": "dft", "known_error": "On compounds of Ce, Yb and the actinides in our tests, it told rightly whether a magnet has a net moment or is an antiferromagnet in 29 of 41, and gave moments to 30 of 43 that have no magnetic order. Its competing phases and elements may have used any of our builds. Put on one zero, their energies agreed within 0.13 meV per atom in nine of ten, but about one magnetic run in fifty ended in another state."}, "notes": ["The moments are spins alone, and a site's is that within a sphere whose radius is about 0.4 of its atom's shortest bond.", "A label such as U1 counts that element's sites, in the structure's order.", "The values with spin–orbit coupling rest on a further run, with no atom moved and the spins started along c. All the others leave it out. A small change in an actinide's spin doesn't show that the coupling matters little.", "A partly filled 5f shell has several states in r²SCAN, and a calculation can end in one that is up to 0.1 eV per atom above the lowest, with another gap and another ranking of the magnetic orders.", "The moments on uranium are the spins alone, without the orbital moment, which opposes the spin and is usually as large or larger. The real moments on uranium, and their order, may be quite different, or they may vanish.", "r²SCAN puts the filled 5f levels of uranium too high and the empty ones too low, so the real gap may be much wider than r²SCAN's."], "caution": "Some of these results are doubtful; see the notes after them.", "structure": {"cell": {"a": 8.502, "b": 7.601, "c": 11.88, "beta": 90.63}, "sites": [["Ba", "4e", 0.0089, 0.054, 0.3316], ["U", "4e", 0.2546, 0.5638, 0.4932], ["U", "4e", 0.4974, 0.5183, 0.1785], ["S", "4e", 0.0335, 0.1768, 0.0722], ["S", "4e", 0.2759, 0.6877, 0.7139], ["S", "4e", 0.283, 0.1589, 0.811], ["S", "4e", 0.2943, 0.5487, 0.9978], ["S", "4e", 0.4603, 0.1585, 0.1004]], "relaxed_in": "r²SCAN", "starting_structure": "a measured one from the Crystallography Open Database"}, "values": {"magnetic_order": "ferromagnetic", "kind_of_order_is_decided_in_this_method": true, "net_moment_μB_per_formula_unit": 4.0, "magnetisation_T": 0.24, "site_moments_μB": {"U1": 1.88, "U2": 1.97, "S1": -0.05, "S2": -0.05, "S3": -0.06, "S4": -0.06, "S5": -0.06}, "with_spin_orbit": {"sizes_of_spin_moments_μB": {"U": {"from": 1.75, "to": 1.86}}, "net_spin_moment_μB_per_formula_unit": 3.79}, "without_it_on_the_same_k_points": {"sizes_of_spin_moments_μB": {"U": 1.92}, "net_spin_moment_μB_per_formula_unit": 4.0}, "list_of_orders": [{"order": "parallel spins", "energy_meV_per_magnetic_atom": 0}, {"order": "spins opposed in none of the U2–U2 pairs at 4.16 Å, all of the U1–U1 pairs at 4.44 Å and none of the U1–U2 pairs at 5.35 Å", "energy_meV_per_magnetic_atom": 3.3}, {"order": "spins opposed in half of the U2–U2 pairs at 4.16 Å, none of the U1–U1 pairs at 4.44 Å and half of the U1–U2 pairs at 5.35 Å", "energy_meV_per_magnetic_atom": 7.0}, {"order": "spins opposed in all of the U2–U2 pairs at 4.16 Å, none of the U1–U1 pairs at 4.44 Å and all of the U1–U2 pairs at 5.35 Å", "energy_meV_per_magnetic_atom": 9.4}]}, "ground_state": {"method": "r²SCAN", "program": "dft", "energy_above_hull_meV_per_atom": 0}, "notes_on_the_results": {"notes": ["By their coarse meshes of k-points, the list's energies can be several meV off.", "The pairs that S bridges at over 140° are U–S–U at 5.35 Å (143°).", "This is the lowest state found from 55 collinear starts. The list's distances and energies, per U, are from rougher runs with fewer k-points, on the structure relaxed from parallel spins. With the two compared states relaxed and with the full k-points, the best other state (spins opposed in all of the U2–U2 pairs at 4.16 Å, none of U1–U1 at 4.44 Å and half of U1–U2 at 5.35 Å) lies 13.4 meV per U higher. The list leaves out further states, from +8.4 up.", "The ground state's band edges weren't searched for again with spin–orbit coupling, so its gap with that may be too wide."]}}